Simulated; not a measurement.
{"formula": "TlTaBr6", "space_group": "C2/c", "property": "electric field gradients and quadrupole couplings", "method": {"name": "r²SCAN+rVV10", "program": "dft", "known_error": "In our tests on 74 crystals, 83 quadrupole couplings of various elements lay typically 10% from the measured ones, and within 25% four times in five, though small ones can be far off."}, "notes": ["The gradients are for atoms at rest. Vzz is the tensor's principal value of largest size. A coupling is the size of eQVzz/h, for the isotope's tabulated quadrupole moment Q (Stone, IAEA, INDC(NDS)-0833, 2021). A site's number counts its element's sites in the structure's order.", "Spin–orbit coupling is left out, which can move the gradients at and beside Tl and Ta. In our tests it moved some heavy elements' by next to nothing, and Bi's in Bi₂Se₃ by over half.", "We haven't compared a gradient at Tl with measurement, so the known error doesn't cover it.", "The remaining notes are on the crystal's structure and ground state.", "The gap of a halide in r²SCAN+rVV10 is typically 25 to 35% too narrow, by our tests.", "With spin–orbit coupling a gap in r²SCAN+rVV10 is usually too narrow, so it needn't be nearer the real one than the gap without."], "values": {"sites": {"Tl": {"Vzz_1e21_V_per_m2": 4.71, "asymmetry": 0.21}, "Ta": {"Vzz_1e21_V_per_m2": -4.78, "asymmetry": 0.6, "isotope": "181Ta", "quadrupole_coupling_size_MHz": 366, "highest_NQR_line_MHz": 75.6}, "Br1": {"Vzz_1e21_V_per_m2": 17.2, "asymmetry": 0.35, "Vzz_axis": "towards a neighbouring Ta", "isotope": "79Br", "quadrupole_coupling_size_MHz": 128, "highest_NQR_line_MHz": 65.4}, "Br2": {"Vzz_1e21_V_per_m2": 18.1, "asymmetry": 0.55, "Vzz_axis": "towards a neighbouring Ta", "isotope": "79Br", "quadrupole_coupling_size_MHz": 135, "highest_NQR_line_MHz": 71.0}, "Br3": {"Vzz_1e21_V_per_m2": 17.3, "asymmetry": 0.31, "Vzz_axis": "towards a neighbouring Ta", "isotope": "79Br", "quadrupole_coupling_size_MHz": 129, "highest_NQR_line_MHz": 65.7}}}, "structure": {"cell": {"a": 10.331, "b": 8.988, "c": 11.11, "beta": 87.27}, "sites": [["Tl", "4e", 0, 0.0208, 0.25], ["Ta", "4c", 0.25, 0.25, 0], ["Br", "8f", 0.0267, 0.3232, 0.0762], ["Br", "8f", 0.1855, 0.2852, 0.7852], ["Br", "8f", 0.1848, 0.0207, 0.4958]], "relaxed_in": "r²SCAN+rVV10", "starting_structure": "a calculated one from the Alexandria database"}, "ground_state": {"method": "r²SCAN+rVV10", "program": "dft", "energy_above_hull_meV_per_atom": 0, "magnetic_order": "none"}, "notes_on_the_results": {"notes": ["By Löwdin's projections, Br1's p orbital along the axis of Vzz holds 1.66 electrons, and the two across it 1.80 each on average; Br2's p orbital along the axis of Vzz holds 1.66 electrons, and the two across it 1.81 each on average; Br3's p orbital along the axis of Vzz holds 1.66 electrons, and the two across it 1.80 each on average. These counts move charge from anions to cations, so they compare only between sites with like neighbours, and to about 0.03 electron. In our tests an imbalance of under 0.2 electron followed the gradient poorly."]}, "run_times": {"this_property": ["r²SCAN+rVV10 single point with electric field gradients (16 atoms, 96 k-points): 14 s on 16 vCPUs (Intel Xeon).", "r²SCAN+rVV10 single point (16 atoms, 96 k-points): 10 s on 16 vCPUs (AMD EPYC).", "Together these used 6.4 vCPU-minutes."]}}